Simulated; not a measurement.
{"formula": "Ba2NdSbO6", "space_group": "R-3", "property": "Mössbauer parameters", "of": {"nucleus": "121Sb"}, "method": {"name": "r²SCAN", "program": "our DFT code", "known_error": "In our tests its isomer shifts missed 16 measured ones by 0.5 mm/s on average, and its quadrupole couplings missed 83 measured ones of various elements, three of them Sb's, by 10% in the median."}, "notes": ["The parameters are for atoms at rest. Velocities are for the γ ray of 37.13 keV. The coupling is eQVzz, for the ground level's tabulated quadrupole moment Q of −543 mb (Stone, IAEA, INDC(NDS)-0833, 2021).", "The isomer shift is against InSb, from the density at the nucleus by a straight line that is fitted to the measured shifts of 16 sites. In our tests that line put InSb itself at +0.47 mm/s, and not at zero. How well it ranks similar crystals hasn't been tested. Any hyperfine field from the 4f moments of Nd is left out.", "Spin–orbit coupling is left out, which can move the gradients at and beside Sb. In our tests it moved some heavy elements' by next to nothing, and Bi's in Bi₂Se₃ by over half.", "The remaining notes are on the crystal's structure and ground state.", "Nd is calculated as trivalent, with its 4f electrons held in the core, so their moment and levels are left out. Its PAW file is pslibrary's, regenerated with an added f projector that was set by agreement with VASP.", "The gap in r²SCAN is usually too narrow, but the 4f levels that are left out, above all Pr's and Tb's, can really lie inside a wide gap, and make the real one narrower still.", "The ground state's values with spin–orbit coupling are our DFT code's without it, plus the changes that VASP finds in r²SCAN, since our DFT code can't add it with our PAW files that hold 4f electrons in the core."], "structure": {"cell": {"a": 6.087, "c": 14.798}, "sites": [["Ba", "6c", 0, 0, 0.251], ["Nd", "3a", 0, 0, 0], ["Sb", "3b", 0, 0, 0.5], ["O", "18f", 0.0273, 0.4727, 0.2443]], "relaxed_in": "r²SCAN", "starting_structure": "a calculated one from the Materials Project"}, "values": {"sites": {"Sb": {"isomer_shift_mm_per_s": 8.21, "quadrupole_coupling_mm_per_s": -0.08, "Vzz_1e21_V_per_m2": 0.191, "asymmetry": 0, "Vzz_axis": "along c"}}}, "ground_state": {"method": "r²SCAN", "program": "our DFT code", "energy_above_hull_meV_per_atom": 0, "magnetic_order_without_4f_moments": "none"}, "notes_on_the_results": {"notes": ["By Löwdin's projections, Sb's valence shell holds 0.96 s and 1.80 p electrons, of which the p orbital along the axis of Vzz holds 0.60 electrons, and the two across it 0.60 each on average. These counts move charge from anions to cations, so they compare only between sites with like neighbours, and to about 0.03 electron. In our tests an imbalance of under 0.2 electron followed the gradient poorly. In a few test crystals an s electron was worth about −19 mm/s of shift, and a p electron +1."]}, "run_times": {"this_property": ["Our DFT code, r²SCAN single point with electric field gradients (10 atoms, 6×6×6 k-mesh): 10 s on 4 vCPUs (AMD EPYC).", "Our DFT code, r²SCAN single point (10 atoms, 6×6×6 k-mesh): 13 s on 4 vCPUs (AMD EPYC).", "Together these used 92 vCPU-seconds."]}}